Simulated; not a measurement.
{"formula": "SrCaZn2Ga2", "space_group": "P-3m1", "property": "relaxed structure and formation energy", "method": {"name": "r²SCAN", "program": "dft", "known_error": "On alloys and other crystals with few anions or none in our tests, it missed measured formation enthalpies by 0.05 eV per atom and volumes by 1.5% on average. Its competing phases and elements may have used any of our builds. Put on one zero, their energies agreed within 0.13 meV per atom in nine of ten, but about one magnetic run in fifty ended in another state."}, "notes": ["A learned potential took the relaxation's first steps, and DFT finished it. No distortion of lower symmetry was looked for, except any that an order of spins or orbitals brings, so the crystal may be unstable against one.", "The hull is built from a list of measured and predicted phases of these elements, in the same method. Most of those were relaxed by a learned potential and then loosely by DFT, which in a few left the potential's cell as it was.", "The states at the Fermi level are averaged over about 0.1 eV.", "The formation energy is relative to fcc Sr (ferromagnetic in r²SCAN, unlike the real metal; the moments lower that metal by about 8 meV per Sr atom), fcc Ca, hcp Zn and α-Ga.", "Our list of phases has no other structure of this formula, so none was compared."], "structure": {"cell": {"a": 4.532, "c": 7.626}, "sites": [["Sr", "1a", 0, 0, 0], ["Ca", "1b", 0, 0, 0.5], ["Zn", "2d", "1/3", "2/3", 0.2943], ["Ga", "2d", "1/3", "2/3", 0.71]], "relaxed_in": "r²SCAN", "before_relaxation": {"source": "a calculated one from the Alexandria database", "space_group": "P-3m1", "cell": {"a": 4.581, "c": 7.675}, "sites": [["Sr", "1a", 0, 0, 0], ["Ca", "1b", 0, 0, 0.5], ["Zn", "2d", "1/3", "2/3", 0.2898], ["Ga", "2d", "1/3", "2/3", 0.7135]]}}, "values": {"formation_energy_eV_per_atom": -0.46, "energy_above_hull_meV_per_atom": 0, "cohesive_energy_eV_per_atom": 2.54, "band_gap_eV": 0.0, "states_at_fermi_level_per_eV_per_atom": 0.29, "unenhanced_sommerfeld_coefficient_mJ_per_K2_per_mol_of_atoms": 0.69, "density_g_per_cm3": 4.87, "volume_Å3_per_atom": 22.6, "magnetic_order": "none", "dimensions_of_bonding": 3, "is_polar": false, "nearest_neighbours_Å": {"Zn–Ga": 2.62, "Ca–Zn": 3.05, "Sr–Ga": 3.43}, "neighbours": {"Sr": "6 Ga at 3.43 Å, 6 Zn at 3.45 Å and 2 Ca at 3.81 Å", "Ca": "6 Zn at 3.05 Å, 6 Ga at 3.07 Å and 2 Sr at 3.81 Å", "Zn": "4 Ga (3 at 2.62 and 1 at 3.17 Å), 3 Ca at 3.05 Å and 3 Sr at 3.45 Å", "Ga": "4 Zn (3 at 2.62 and 1 at 3.17 Å), 3 Ca at 3.07 Å and 3 Sr at 3.43 Å"}, "lowest_mixture_of_other_formulas": [{"formula": "Ca2Zn3Ga", "space_group": "Cm", "share_of_atoms": 0.5, "formation_energy_eV_per_atom": -0.406, "structure_is_from": "the Materials Project"}, {"formula": "SrGa2", "space_group": "P6/mmm", "share_of_atoms": 0.25, "formation_energy_eV_per_atom": -0.602, "structure_is_from": "the Materials Project"}, {"formula": "SrZnGa", "space_group": "Imm2", "share_of_atoms": 0.25, "formation_energy_eV_per_atom": -0.426, "structure_is_from": "OQMD"}], "energy_above_that_mixture_meV_per_atom": 0}, "notes_on_the_results": {"notes": ["No lower state came from starting with parallel spins."]}, "run_times": {"relaxation_and_ground_state": ["The learned potential PET-MAD, first guess at the structure, which DFT may not use (6 atoms): 13 s on 4 vCPUs (AMD EPYC).", "r²SCAN single point, 5 runs (6 atoms): from 6 s (288 k-points, light settings) to 12 s (847 k-points) on 4 vCPUs (AMD EPYC), summing to 49 s.", "r²SCAN relaxation (6 atoms, 320 k-points, 5 steps): 16 s on 4 vCPUs (AMD EPYC).", "r²SCAN single point with band energies (6 atoms, 375 k-points, bands at 202 k-points): 17 s on 4 vCPUs (AMD EPYC).", "Together these used 6.3 vCPU-minutes."]}}